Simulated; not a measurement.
{"formula": "YMnSb3", "space_group": "Pbcm", "property": "band gap", "method": {"name": "HSE06, without phonons or spin–orbit coupling", "program": "dft", "known_error": "In our tests HSE06 closed several narrow gaps, of up to 0.3 eV, and an optical one of 0.75 eV. A zero can also be false where the real crystal has a lower symmetry."}, "notes": ["The run keeps the crystal's symmetry, so it could miss a gap that needs orbitals or charges to order.", "The remaining notes are on the crystal's structure and ground state.", "r²SCAN can give a metal moments that are too large, or that the real one lacks, and can choose the wrong order."], "caution": "The crystal's structure or ground state is in some doubt; see the notes after the results.", "values": {"band_gap_eV": 0.0}, "structure": {"cell": {"a": 12.896, "b": 6.234, "c": 6.084}, "sites": [["Y", "4d", 0.1872, 0.0059, 0.25], ["Mn", "4c", 0.5937, 0.25, 0], ["Sb", "4c", 0.9981, 0.25, 0], ["Sb", "4d", 0.2678, 0.5057, 0.25], ["Sb", "4d", 0.4321, 0.1071, 0.25]], "relaxed_in": "r²SCAN", "starting_structure": "a calculated one from the Alexandria database"}, "ground_state": {"method": "r²SCAN", "program": "dft", "energy_above_hull_meV_per_atom": 66, "band_gap_eV": 0.0, "band_gap_with_spin_orbit_eV": 0.0, "magnetic_order": "ferromagnetic", "kind_of_order_is_decided_in_this_method": false}, "notes_on_the_results": {"notes": ["Neither spin has a gap at the Fermi level in HSE06.", "The remaining notes are on the crystal's structure and ground state.", "The magnetic order is undecided, since the lowest states are too close to rank with confidence."]}, "run_times": {"this_property": ["HSE06 single point with band energies (20 atoms, 54 k-points, bands at 13 k-points, spin-polarised): 2.6 min on 32 vCPUs (AMD EPYC).", "HSE06 single point (20 atoms, 54 k-points, spin-polarised): 85 s on 32 vCPUs (AMD EPYC).", "Together these used 2.1 vCPU-hours."]}}